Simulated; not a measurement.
{"formula": "LiPdF4", "space_group": "P2_1/c", "property": "magnetic ground state among collinear orders", "method": {"name": "r²SCAN", "program": "dft", "known_error": "On insulators without a U in our tests, it told rightly whether a magnet has a net moment or is an antiferromagnet in 124 of 135, missed measured ordered moments by 0.4 μB on average, and gave an order to 9 of 22 that really have none. Its competing phases and elements may have used any of our builds. Put on one zero, their energies agreed within 0.13 meV per atom in nine of ten, but about one magnetic run in fifty ended in another state."}, "notes": ["The moments are spins alone, and a site's is that within a sphere whose radius is about 0.4 of its atom's shortest bond.", "A label such as F2 counts that element's sites, in the structure's order."], "caution": "Some of these results are doubtful; see the notes after them.", "structure": {"cell": {"a": 5.541, "b": 4.681, "c": 5.869, "beta": 113.98}, "sites": [["Li", "2a", 0, 0, 0], ["Pd", "2d", 0.5, 0, 0.5], ["F", "4e", 0.1637, 0.195, 0.3436], ["F", "4e", 0.3392, 0.7086, 0.6392]], "relaxed_in": "r²SCAN", "starting_structure": "a calculated one from the Open Quantum Materials Database"}, "values": {"magnetic_order": "antiferromagnetic", "kind_of_order_is_decided_in_this_method": true, "net_moment_μB_per_formula_unit": 0.0, "site_moments_μB": {"Pd": [0.56, -0.56], "F2": [0.06, -0.06]}, "list_of_orders": [{"order": "the ground state's order (spins opposed in all of the Pd–Pd pairs at 3.74 Å, none at 4.72 Å and all at 5.50 Å)", "energy_meV_per_magnetic_atom": -9.7}, {"order": "spins opposed in all of the Pd–Pd pairs at 3.74 Å, none at 4.72 Å and none at 5.50 Å", "energy_meV_per_magnetic_atom": -9.3}, {"order": "spins opposed in half of the Pd–Pd pairs at 3.74 Å, all at 4.72 Å and none at 5.50 Å", "energy_meV_per_magnetic_atom": -4.9}, {"order": "spins opposed in half of the Pd–Pd pairs at 3.74 Å, all at 4.72 Å and all at 5.50 Å", "energy_meV_per_magnetic_atom": -4.5}, {"order": "parallel spins", "energy_meV_per_magnetic_atom": 0}]}, "ground_state": {"method": "r²SCAN", "program": "dft", "energy_above_hull_meV_per_atom": 15}, "notes_on_the_results": {"notes": ["By their coarse meshes of k-points, the list's energies can be several meV off.", "Spins are opposed in all of the Pd–Pd pairs at 3.75 Å and in none at 4.68 Å. The spins form alternating (1 0 −2) layers, 2.9 Å apart.", "This is the lowest state found from 11 collinear starts. The list's distances and energies, per Pd, are from rougher runs with fewer k-points, on the structure relaxed from parallel spins. With the two compared states relaxed and with the full k-points, this state lies 14.5 meV per Pd below parallel spins. The list leaves out further states, from −2.7 up.", "Without a U, the gap in r²SCAN of a compound with moments on an open d shell can be several times too narrow."]}}